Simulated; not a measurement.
{"formula": "YGa6", "space_group": "P4/nbm", "property": "surface energy and work function", "of": {"face": "(2 0 1)", "termination": "Ga, with Ga at 0.32 Å and YGa2 at 0.77 Å beneath it as cut"}, "method": {"name": "r²SCAN on a slab", "program": "dft", "known_error": "In our r²SCAN tests, work functions were 0.2 eV too low on average and up to 0.7 (37 faces of 16 crystals), and five elements' mean surface energies within 21% of measurement; compounds' are untested."}, "notes": ["The surface stress is rough: in our test on one face of a metal, it went from 0.8 to 1.9 N/m with the mesh and the thickness.", "The cut breaks 25.1 Ga–Ga (2.59 to 3.15 Å) and 12.5 Y–Ga (3.05 to 3.21 Å) bonds per nm², for the two new faces together.", "The slab is bare and stoichiometric. A learned potential (PET-OMat) chose its cut and starting positions, from which r²SCAN relaxed it, with its middle held. A reconstruction may have been missed, and no other thickness was tried."], "values": {"surface_energy_J_per_m2": 0.76, "work_function_eV": 4.22, "tensile_surface_stress_averaged_over_directions_N_per_m": 0.5, "outer_atoms_move_out_from_slab_middle_A": {"Ga": -0.24}}, "structure": {"origin_choice": 2, "cell": {"a": 5.933, "c": 7.505}, "sites": [["Y", "2c", 0.75, 0.25, 0], ["Ga", "4g", 0.25, 0.25, 0.1616], ["Ga", "8m", 0.064, 0.936, 0.3499]], "relaxed_in": "r²SCAN", "starting_structure": "a measured one from the Crystallography Open Database", "slab": {"atoms": 56, "thickness_A": 11.0, "surface_cell": {"a": 5.93, "b": 16.14, "gamma": 90.0}}}, "ground_state": {"method": "r²SCAN", "program": "dft", "energy_above_hull_meV_per_atom": 0, "magnetic_order": "none"}, "notes_on_the_results": {"notes": ["Another cut of this face gives 0.92 J/m²."]}, "run_times": {"this_property": ["The learned potential PET-OMat, first guess at the structure, which DFT may not use (14 atoms): 7 s on 4 vCPUs (AMD EPYC).", "The learned potential PET-OMat, screening and relaxations of candidate slabs, 3 runs (at most 112 atoms): from 2.2 min (1 face) to 22 min (12 faces) on 16 vCPUs, summing to 28 min.", "r²SCAN relaxation in a fixed cell, 2 runs (56 atoms, 21 k-points, cell with vacuum): 55 s (6 steps) and 2.0 min (9 steps) on 16 vCPUs (AMD EPYC).", "r²SCAN single point, 2 runs (56 atoms, 40 k-points, cell with vacuum): 5 to 6 s each on one H100 GPU.", "r²SCAN single point, 2 runs: 90 s (14 atoms, 960 k-points) and 7.7 min (28 atoms, 440 k-points) on 4 vCPUs (AMD EPYC).", "r²SCAN relaxation in a fixed cell, 4 runs (cell with vacuum): from 27 s (28 atoms, 49 k-points, 6 steps) to 77 s (56 atoms, 21 k-points, 5 steps) on 16 vCPUs (AMD EPYC), summing to 3.0 min.", "r²SCAN single point, 6 runs: from 12 s (14 atoms, 900 k-points) to 1.8 min (56 atoms, 40 k-points, cell with vacuum) on 16 vCPUs (AMD EPYC), summing to 4.0 min.", "Together these used 11 vCPU-hours and 10 s of an H100.", "These runs were for 6 cuts of its faces together."]}}